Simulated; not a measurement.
{"material": "amorphous Ta₂O₅ on monolayer WS₂", "family": "amorphous insulators on monolayer channels", "design": {"channel": "WS2", "host": "Ta", "guest": null, "share": 0.4, "nitrogen": 0}, "what": "one periodic stack of amorphous Ta₂O₅ and monolayer WS₂, with two interfaces", "formula": "Ta30W12H8O79S24", "method": "A stack is periodic, with one perfect trigonal prismatic sheet of 12 formula units between the two faces of a film of the insulator. The film was melted and quenched alone by the learned potential PET-MAD, with every mass set to 25 u, and four hydrogens on each face, which extra anions balance (two H₂O in an oxide). Restraints kept it within 21 Å, the anions apart, and each hydrogen on an anion near its face. That potential, with D3's dispersion, laid the sheet on the film and set the stack's height. Then r²SCAN+rVV10 relaxed its atoms for up to about eight steps at Γ, and r²SCAN at one other k-point lined up the sheet and the film's middle by the potentials at their atoms. The insulator's edges are medians over 6 cells of the glass alone, which PET-MAD quenched and r²SCAN relaxed. They are from PBE0 with 1/ε∞ of exact exchange, in one snapshot of PET-MAD's zero-point and 300 K vibrations. The sheet is cut from the 2H crystal, as r²SCAN+rVV10 relaxes that. Its edges are the free sheet's in HSE06, each moved as spin–orbit coupling moves r²SCAN's. The code is our DFT code, but for the crystal, the spin–orbit shifts and the glass's ε∞, which are VASP's.", "check_against_measurements": {"summary": "This method failed its check, against 20 barriers for holes by photoemission on MoS₂ and WS₂ of one or more layers. A change of insulator was 1.31 eV off (root mean square), where 0.5 was allowed and predicting no change gives 1.28. The values were 1.0 eV off, and the worst, one each of TiO₂ and ZnO, 2.5 eV. Three changes of channel on silica were 0.95 eV off, against 0.57. Six conduction edges by internal photoemission were from 0.4 eV too low to 1.4 eV too high. These figures are from before hydrogen was tethered to the anions in the melt. The channel's gap, which the barrier for electrons subtracts, is unchecked, as are the density, the permittivity and the bonds.", "properties": {}}, "caveats": ["The barriers rest on the dipoles of the film's faces, which the potential and the assumed amount of hydrogen set, and the standard errors leave that out. The potential feels no long-range field, and nothing keeps a film unpolarised. So a stack's barriers are for the film's middle, between faces whose own can differ by 2 eV. An insulator that is grown on a sheet may meet it quite differently, and its screening of the sheet's gap isn't included.", "A stack has a gap if r²SCAN gives it over 0.3 eV at its one k-point. The others are averaged in, and the mean is unsound if they are the majority.", "By our own rule, a cell is partly crystallised if its cations' strongest Bragg peak is over half a perfect crystal's. Glassy ones have 0.15 to 0.4 of it, and some lie between.", "The hybrid's gaps of these glasses can miss those of real films by about 2 eV either way. Silica's is 9.9 eV against a measured 8.9 (Afanas'ev and Stesmans, 2000).", "The quick quench leaves defects in some films, such as molecules of water, or silicon with under four anions."], "this_stack": {"electron_barrier_ev": 0.911, "hole_barrier_ev": 2.678, "r2scan_gap_at_one_k_point_ev": 2.267}, "mean_of_all_stacks": {"electron_barrier_ev": 0.721, "hole_barrier_ev": 2.868, "percent_with_a_gap": 100.0}, "partly_crystallised": false, "strongest_bragg_peak_of_the_cations": 0.272, "closest_pair_across_without_hydrogen": {"atoms": "S–O", "angstrom": 2.88}, "hydrogens_on_no_anion": 0, "oxygens_with_two_or_more_hydrogens": 1, "quench_ps": 14.1, "structure_from_learned_potential": {"lattice_angstrom": [[10.97, 0.0, 0.0], [-5.485, 9.5, 0.0], [0.0, 0.0, 25.054]], "sites_fractional": [["W", 0.1812, 0.6714, 0.0571], ["S", 0.8493, 0.3384, 0.9948], ["S", 0.8484, 0.3383, 0.1193], ["W", 0.3491, 0.0051, 0.057], ["S", 0.0151, 0.6712, 0.9944], ["S", 0.0149, 0.6721, 0.1191], ["W", 0.1821, 0.1709, 0.0579], ["S", 0.8474, 0.8374, 0.9949], ["S", 0.8491, 0.8388, 0.1195], ["W", 0.3483, 0.5052, 0.058], ["S", 0.0163, 0.1717, 0.995], ["S", 0.015, 0.1709, 0.1195], ["W", 0.5154, 0.838, 0.0568], ["S", 0.1816, 0.5047, 0.9955], ["S", 0.181, 0.5048, 0.1197], ["W", 0.5163, 0.3382, 0.0582], ["S", 0.182, 0.005, 0.9951], ["S", 0.1815, 0.0035, 0.1194], ["W", 0.6815, 0.6711, 0.0576], ["S", 0.3499, 0.3389, 0.9971], ["S", 0.3481, 0.3379, 0.1205], ["W", 0.8485, 0.0044, 0.0571], ["S", 0.514, 0.6696, 0.995], ["S", 0.5149, 0.6724, 0.1199], ["W", 0.682, 0.1714, 0.0569], ["S", 0.3481, 0.8375, 0.9945], ["S", 0.3493, 0.8388, 0.1186], ["W", 0.8482, 0.5052, 0.0571], ["S", 0.5156, 0.1725, 0.9948], ["S", 0.5157, 0.1704, 0.1194], ["W", 0.0143, 0.8373, 0.0569], ["S", 0.681, 0.5043, 0.995], ["S", 0.6828, 0.5056, 0.1202], ["W", 0.0153, 0.3379, 0.0573], ["S", 0.6826, 0.005, 0.9945], ["S", 0.6821, 0.0051, 0.1192], ["O", 0.8542, 0.9779, 0.7549], ["O", 0.2733, 0.0483, 0.4322], ["O", 0.5298, 0.9266, 0.8024], ["O", 0.4356, 0.5962, 0.7962], ["Ta", 0.5266, 0.8229, 0.5202], ["Ta", 0.691, 0.4699, 0.8055], ["O", 0.6833, 0.6071, 0.5057], ["Ta", 0.9248, 0.0049, 0.4936], ["O", 0.9332, 0.6263, 0.2578], ["O", 0.1947, 0.4441, 0.4004], ["Ta", 0.3177, 0.1959, 0.8062], ["O", 0.3418, 0.1168, 0.5288], ["O", 0.5095, 0.3414, 0.8299], ["O", 0.5057, 0.1038, 0.6395], ["O", 0.2953, 0.6913, 0.6408], ["O", 0.6731, 0.546, 0.4065], ["Ta", 0.7507, 0.5081, 0.5466], ["O", 0.3651, 0.9587, 0.7319], ["Ta", 0.3333, 0.552, 0.6177], ["O", 0.7943, 0.1624, 0.7982], ["O", 0.774, 0.4057, 0.4886], ["O", 0.4091, 0.8929, 0.5049], ["O", 0.5271, 0.7212, 0.4574], ["Ta", 0.3825, 0.2839, 0.5583], ["O", 0.9738, 0.9412, 0.8733], ["O", 0.0286, 0.1035, 0.56], ["O", 0.059, 0.9195, 0.3493], ["O", 0.2546, 0.576, 0.2954], ["Ta", 0.3591, 0.093, 0.6814], ["O", 0.8438, 0.8984, 0.423], ["Ta", 0.9825, 0.8194, 0.8215], ["O", 0.4135, 0.3961, 0.4931], ["Ta", 0.0566, 0.2353, 0.6142], ["Ta", 0.8436, 0.3033, 0.5274], ["O", 0.576, 0.8966, 0.5974], ["O", 0.1854, 0.7957, 0.4384], ["O", 0.7048, 0.1769, 0.3155], ["O", 0.2506, 0.1932, 0.8881], ["O", 0.3174, 0.7095, 0.8555], ["O", 0.9437, 0.7912, 0.7481], ["Ta", 0.2634, 0.4953, 0.8363], ["O", 0.0021, 0.4188, 0.7313], ["O", 0.8836, 0.6779, 0.5793], ["O", 0.193, 0.6967, 0.2167], ["O", 0.5967, 0.8036, 0.722], ["O", 0.8674, 0.1956, 0.6019], ["Ta", 0.6549, 0.0801, 0.6146], ["Ta", 0.9974, 0.9711, 0.7147], ["Ta", 0.5034, 0.6091, 0.7256], ["O", 0.0363, 0.4095, 0.5005], ["O", 0.254, 0.3568, 0.5808], ["O", 0.7642, 0.403, 0.7532], ["Ta", 0.2751, 0.4424, 0.3304], ["O", 0.4311, 0.4521, 0.2891], ["O", 0.247, 0.3223, 0.8041], ["O", 0.3938, 0.0177, 0.3387], ["O", 0.3012, 0.4512, 0.8995], ["Ta", 0.0357, 0.7921, 0.6237], ["O", 0.8125, 0.6542, 0.8383], ["O", 0.5739, 0.3863, 0.5776], ["Ta", 0.2251, 0.9281, 0.4959], ["O", 0.8668, 0.1561, 0.4869], ["Ta", 0.8696, 0.8763, 0.3524], ["O", 0.2992, 0.5155, 0.705], ["Ta", 0.8899, 0.3569, 0.7964], ["O", 0.8007, 0.409, 0.8499], ["O", 0.6693, 0.4102, 0.2894], ["O", 0.0594, 0.1556, 0.6784], ["O", 0.4402, 0.5072, 0.3825], ["Ta", 0.0428, 0.3049, 0.4392], ["O", 0.7015, 0.0846, 0.6925], ["O", 0.2284, 0.693, 0.757], ["O", 0.1113, 0.2753, 0.3122], ["O", 0.1169, 0.4316, 0.6317], ["O", 0.1528, 0.7374, 0.3364], ["O", 0.8588, 0.0182, 0.3186], ["Ta", 0.0898, 0.612, 0.2805], ["O", 0.7325, 0.7028, 0.3226], ["Ta", 0.3324, 0.8717, 0.7999], ["O", 0.9122, 0.2567, 0.3854], ["O", 0.4119, 0.6453, 0.5522], ["O", 0.9731, 0.4166, 0.2933], ["O", 0.3321, 0.2063, 0.6298], ["O", 0.3505, 0.0419, 0.8304], ["O", 0.8479, 0.4198, 0.5841], ["Ta", 0.5916, 0.4943, 0.3341], ["Ta", 0.5472, 0.2005, 0.3125], ["Ta", 0.151, 0.578, 0.6977], ["O", 0.0436, 0.6594, 0.6668], ["O", 0.9179, 0.8686, 0.6511], ["Ta", 0.6879, 0.9911, 0.7546], ["O", 0.0788, 0.1576, 0.4489], ["O", 0.0425, 0.915, 0.4971], ["O", 0.1744, 0.8535, 0.5716], ["O", 0.8785, 0.1783, 0.232], ["O", 0.3973, 0.2237, 0.7362], ["O", 0.1314, 0.7927, 0.8314], ["O", 0.0642, 0.4297, 0.8342], ["Ta", 0.9024, 0.2194, 0.3068], ["Ta", 0.5394, 0.5549, 0.4517], ["Ta", 0.2217, 0.915, 0.3766], ["O", 0.7363, 0.903, 0.5196], ["O", 0.1632, 0.9586, 0.6744], ["O", 0.6538, 0.149, 0.5461], ["O", 0.5017, 0.574, 0.6471], ["O", 0.5008, 0.2966, 0.3628], ["O", 0.6267, 0.5478, 0.7482], ["O", 0.1305, 0.0357, 0.7787], ["O", 0.461, 0.1674, 0.2442], ["H", 0.8789, 0.2394, 0.2044], ["H", 0.4863, 0.2447, 0.2201], ["H", 0.8342, 0.5542, 0.2617], ["H", 0.2839, 0.7041, 0.2142], ["H", 0.2766, 0.1505, 0.9165], ["H", 0.2713, 0.2913, 0.8992], ["H", 0.3973, 0.7471, 0.8793], ["H", 0.0377, 0.0402, 0.8789]]}, "structure_after_r2scan": {"lattice_angstrom": [[10.97, 0.0, 0.0], [-5.485, 9.5, 0.0], [0.0, 0.0, 25.054]], "sites_fractional": [["W", 0.2072, 0.6819, 0.0574], ["S", 0.8754, 0.3484, 0.9942], ["S", 0.8746, 0.3482, 0.1194], ["W", 0.3758, 0.0155, 0.057], ["S", 0.0411, 0.6814, 0.9939], ["S", 0.0398, 0.6817, 0.1193], ["W", 0.2085, 0.1816, 0.0574], ["S", 0.8734, 0.847, 0.9944], ["S", 0.8747, 0.8482, 0.1197], ["W", 0.3744, 0.5152, 0.0575], ["S", 0.0422, 0.182, 0.9943], ["S", 0.0415, 0.181, 0.1196], ["W", 0.5418, 0.8481, 0.0566], ["S", 0.2077, 0.5161, 0.9952], ["S", 0.2075, 0.5151, 0.1201], ["W", 0.5424, 0.3481, 0.0576], ["S", 0.2089, 0.015, 0.9947], ["S", 0.208, 0.0141, 0.1196], ["W", 0.7077, 0.6812, 0.0572], ["S", 0.3766, 0.3492, 0.9958], ["S", 0.3751, 0.3481, 0.1203], ["W", 0.8748, 0.0146, 0.0568], ["S", 0.5405, 0.6803, 0.9943], ["S", 0.5415, 0.6821, 0.1198], ["W", 0.7082, 0.1811, 0.0566], ["S", 0.3744, 0.848, 0.9943], ["S", 0.376, 0.8489, 0.1193], ["W", 0.8747, 0.5152, 0.0567], ["S", 0.5419, 0.1821, 0.9942], ["S", 0.5426, 0.181, 0.1197], ["W", 0.0405, 0.8476, 0.0567], ["S", 0.7076, 0.5145, 0.9944], ["S", 0.7089, 0.5154, 0.12], ["W", 0.0418, 0.3484, 0.0571], ["S", 0.7084, 0.0147, 0.9939], ["S", 0.708, 0.0143, 0.1193], ["O", 0.8472, 0.9739, 0.7558], ["O", 0.2596, 0.0424, 0.4318], ["O", 0.5233, 0.922, 0.8026], ["O", 0.4288, 0.5949, 0.7945], ["Ta", 0.5218, 0.8252, 0.5214], ["Ta", 0.6858, 0.4701, 0.8047], ["O", 0.6699, 0.6036, 0.5092], ["Ta", 0.918, 0.999, 0.4934], ["O", 0.9256, 0.6233, 0.257], ["O", 0.1892, 0.4399, 0.4035], ["Ta", 0.3112, 0.194, 0.8051], ["O", 0.3408, 0.1159, 0.5262], ["O", 0.5021, 0.3395, 0.8274], ["O", 0.5021, 0.1059, 0.6389], ["O", 0.2846, 0.6893, 0.6397], ["O", 0.6628, 0.5414, 0.4099], ["Ta", 0.7388, 0.5014, 0.5468], ["O", 0.3611, 0.9548, 0.7305], ["Ta", 0.3259, 0.5514, 0.6174], ["O", 0.7868, 0.1603, 0.7984], ["O", 0.7657, 0.4028, 0.4891], ["O", 0.3985, 0.8894, 0.5062], ["O", 0.5217, 0.7245, 0.4584], ["Ta", 0.3721, 0.2781, 0.5579], ["O", 0.9668, 0.9416, 0.8721], ["O", 0.0278, 0.1066, 0.5583], ["O", 0.0486, 0.9144, 0.3493], ["O", 0.2445, 0.57, 0.2979], ["Ta", 0.3501, 0.0864, 0.6802], ["O", 0.8331, 0.8861, 0.425], ["Ta", 0.9766, 0.8195, 0.8209], ["O", 0.4016, 0.3931, 0.4934], ["Ta", 0.0508, 0.2337, 0.6135], ["Ta", 0.8328, 0.2961, 0.5277], ["O", 0.5667, 0.8916, 0.5999], ["O", 0.1782, 0.7921, 0.4392], ["O", 0.6943, 0.1737, 0.3149], ["O", 0.2456, 0.1913, 0.8862], ["O", 0.3104, 0.7069, 0.8545], ["O", 0.936, 0.788, 0.7476], ["Ta", 0.2573, 0.4918, 0.8351], ["O", 0.9955, 0.4156, 0.7311], ["O", 0.8809, 0.6685, 0.5778], ["O", 0.193, 0.6991, 0.2186], ["O", 0.5909, 0.8025, 0.7211], ["O", 0.8608, 0.1914, 0.6008], ["Ta", 0.6479, 0.0764, 0.6149], ["Ta", 0.9895, 0.9672, 0.7141], ["Ta", 0.499, 0.6085, 0.7243], ["O", 0.0266, 0.4018, 0.5026], ["O", 0.2487, 0.3565, 0.582], ["O", 0.762, 0.4056, 0.7527], ["Ta", 0.2658, 0.4372, 0.3324], ["O", 0.4209, 0.4426, 0.2918], ["O", 0.2407, 0.3208, 0.8014], ["O", 0.3832, 0.0131, 0.3392], ["O", 0.2983, 0.4476, 0.8974], ["Ta", 0.0281, 0.7888, 0.6232], ["O", 0.8048, 0.6538, 0.8373], ["O", 0.5611, 0.38, 0.5784], ["Ta", 0.2195, 0.9251, 0.4958], ["O", 0.8578, 0.1507, 0.4865], ["Ta", 0.8597, 0.8725, 0.3537], ["O", 0.2929, 0.5152, 0.7033], ["Ta", 0.8835, 0.355, 0.7967], ["O", 0.7933, 0.4076, 0.8495], ["O", 0.6612, 0.4086, 0.2916], ["O", 0.0497, 0.151, 0.6776], ["O", 0.4344, 0.5098, 0.3839], ["Ta", 0.0329, 0.2997, 0.4397], ["O", 0.6979, 0.0823, 0.6923], ["O", 0.2206, 0.6906, 0.756], ["O", 0.1005, 0.272, 0.3145], ["O", 0.1081, 0.4295, 0.631], ["O", 0.1398, 0.7287, 0.3377], ["O", 0.8471, 0.0168, 0.3231], ["Ta", 0.0821, 0.609, 0.2799], ["O", 0.7223, 0.6984, 0.3249], ["Ta", 0.3265, 0.8691, 0.7992], ["O", 0.9039, 0.2617, 0.3862], ["O", 0.4067, 0.6454, 0.552], ["O", 0.9638, 0.4124, 0.2912], ["O", 0.3132, 0.1909, 0.6274], ["O", 0.346, 0.0406, 0.8281], ["O", 0.8254, 0.4034, 0.5857], ["Ta", 0.5843, 0.4914, 0.3368], ["Ta", 0.5363, 0.1983, 0.3127], ["Ta", 0.1423, 0.5752, 0.697], ["O", 0.0336, 0.6546, 0.6666], ["O", 0.9111, 0.8658, 0.6497], ["Ta", 0.6822, 0.9894, 0.7548], ["O", 0.0645, 0.1477, 0.4461], ["O", 0.0339, 0.9095, 0.4993], ["O", 0.1709, 0.857, 0.5728], ["O", 0.8753, 0.172, 0.2335], ["O", 0.388, 0.2178, 0.7341], ["O", 0.1255, 0.7923, 0.8302], ["O", 0.0578, 0.4264, 0.8342], ["Ta", 0.8915, 0.2165, 0.3075], ["Ta", 0.5294, 0.5545, 0.4537], ["Ta", 0.2108, 0.9088, 0.376], ["O", 0.731, 0.9006, 0.5217], ["O", 0.1537, 0.9503, 0.6762], ["O", 0.6453, 0.135, 0.5441], ["O", 0.4955, 0.5735, 0.6461], ["O", 0.4946, 0.2919, 0.3653], ["O", 0.6222, 0.5473, 0.7465], ["O", 0.1224, 0.0336, 0.7781], ["O", 0.446, 0.171, 0.2457], ["H", 0.8828, 0.2295, 0.2032], ["H", 0.4355, 0.2442, 0.2286], ["H", 0.8273, 0.5489, 0.2606], ["H", 0.2885, 0.7178, 0.2171], ["H", 0.2671, 0.1454, 0.9149], ["H", 0.2672, 0.2897, 0.8975], ["H", 0.3952, 0.7457, 0.8758], ["H", 0.0212, 0.042, 0.8769]]}, "definitions": "The barrier for holes is the channel's valence edge less the insulator's, and that for electrons is the insulator's conduction edge less the channel's. By our own rule, the glass's valence edge passes over one filled level for every 20 anions, which in oxides usually puts it 0.2 to 0.7 eV under the highest, and with nitrogen can put it further. Its conduction edge passes over up to as many empty levels that are spread over fewer than ten atoms.", "run_times": ["r²SCAN and HSE06 on the channel in our DFT code, 2 runs (3 to 12 atoms): 22 to 28 s each on 16 vCPUs (AMD EPYC, Intel Xeon).", "melt, quench and vibrations of the glass with PET-MAD, 6 runs (98 atoms): 900 to 1,981 s each on 4 vCPUs (AMD EPYC, Intel Xeon).", "r²SCAN relaxation of the glass in our DFT code, 6 runs (98 atoms): 135 to 507 s each on 16 vCPUs (AMD EPYC, Intel Xeon).", "levels of the glass in our DFT code, once with HSE06 and twice with dielectric-dependent PBE0, 6 runs (98 atoms): 205 to 414 s each on 16 vCPUs (AMD EPYC).", "melt and quench of the film with PET-MAD, 16 runs (117 atoms): 723 to 2,313 s each on 4 vCPUs (AMD EPYC, Intel Xeon).", "relaxation of the sheet on the film with PET-MAD and D3, 16 runs (153 atoms): 281 to 653 s each on 4 vCPUs (AMD EPYC, Intel Xeon).", "r²SCAN+rVV10 relaxation of the stack in our DFT code, 16 runs (153 atoms): 56 to 257 s each on 16 vCPUs (AMD EPYC, Intel Xeon)."]}